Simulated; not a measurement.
{"formula": "CaSe2", "space_group": "I4/mcm", "property": "orbital make-up of the electronic states", "method": {"name": "r²SCAN, with Löwdin's projections of the states", "program": "our DFT code", "known_error": "In our tests on 61 crystals, our DFT code and VASP agreed within 0.05 eV on a centre and 1 point on a share nine times in ten, but another choice of orbitals often changes a share by 10 to 60% of itself, and typically moves a centre by 0.1 eV, or by 0.3 for an early metal's d and 0.7 for a metal's p."}, "notes": ["Our DFT code projects the states on free atoms' orbitals, made orthogonal by Löwdin's method, and our own script averages over energy, so counts and shares are approximate.", "A shell's centre is the mean energy of the middle 80% of its filled states, over all its element's atoms, and its marks are the means around their 10% and 90% points. Its count includes its share of the bonds, so a formally empty shell has one too.", "Energies are from the valence-band top, and states are counted down to −17 eV. A shell may have gaps between its marks, so its centre is a mean and needn't be a level. Weight in a distant band can pull a mark far out, and the centre too.", "The shares of the highest filled and the lowest empty state are means over any states that are degenerate with them. Those within 0.3 eV can differ, since a flatter band nearby can outweigh that state.", "The rest of the states lies in shells that aren't named, such as most elements' outer s, or in no orbital, as between the atoms. Most metals' empty p shells aren't projected on, so their neighbours' counts and shares take in part of that weight.", "The empty d shell of Ca is projected on for the shares, and not for the counts.", "The d shell of Ca is wide enough to take in part of the neighbours' states, so its weight in the filled states can be too high.", "These states are calculated without spin–orbit coupling, which would split Se 4p."], "values": {"filled_shells": {"Se 4p": {"electrons_per_atom": 4.7, "centre_eV": -3.35, "lower_mark_eV": -5.7, "upper_mark_eV": -1.6}}, "shares_within_0.3_eV_of_the_valence_band_top_percent": {"Se 4p": 92, "Ca 3d": 7, "the rest": 1}, "shares_within_0.3_eV_of_the_conduction_band_bottom_percent": {"Se 4p": 66, "Ca 3d": 17, "the rest": 17}, "shares_of_the_highest_filled_state_percent": {"Se 4p": 96, "Ca 3d": 4}, "shares_of_the_lowest_empty_state_percent": {"Se 4p": 58, "Ca 3d": 20, "the rest": 22}}, "structure": {"cell": {"a": 6.264, "c": 7.517}, "sites": [["Ca", "4a", 0, 0, 0.25], ["Se", "8h", 0.1355, 0.6355, 0]], "relaxed_in": "r²SCAN", "starting_structure": "a calculated one from the Alexandria database"}, "ground_state": {"method": "r²SCAN", "program": "our DFT code", "energy_above_hull_meV_per_atom": 59, "magnetic_order": "none"}, "notes_on_the_results": {"notes": ["The remaining notes are on the crystal's structure and ground state.", "At its size, the gap in r²SCAN is typically 20 to 40% too narrow, by our tests, and can be under half the real one."]}, "run_times": {"this_property": ["Our DFT code, r²SCAN single point with density of states, 2 runs (6 atoms, 7×7×7 k-mesh, 13×13×13 k-mesh for the density of states): 8 to 9 s each on 16 vCPUs (AMD EPYC).", "Of these, the runs added for the analysis of the shells (methods run: r²SCAN) used 2.4 vCPU-minutes.", "Of these, the runs added for the analysis of the band edges (methods run: r²SCAN) used 2.1 vCPU-minutes.", "A calculation may also rest on runs that weren't added for it."]}}